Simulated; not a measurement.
{"formula": "CrMo2Te6", "space_group": "C2/m", "property": "Bader charges", "method": {"name": "r²SCAN+rVV10, with Bader's analysis of the density", "program": "our DFT code", "known_error": "In our tests on over 100 crystals, our DFT code's and VASP's mean charges of an element differed by 0.01 e in the median, and by about 0.3 e at most, in perchlorates, where our DFT code's match a calculation with all the electrons."}, "notes": ["Sites are numbered by element in the order of the structure's list, and are given only where an element's atoms differ by 0.05 e or more.", "A Bader charge is not an oxidation state: in a salt it's usually smaller, and in an alloy it also counts how the atoms share the space.", "Our own script averages the atoms' charges, and gives any maximum of the density on a bond between two like atoms of a non-metal or metalloid to those atoms.", "Electrons between the atoms, as in an electride, count as an atom's unless the density has a maximum there.", "The values leave out spin–orbit coupling.", "The remaining notes are on the crystal's structure and ground state.", "r²SCAN+rVV10 can give a metal moments that are too large, or that the real one lacks, and can choose the wrong order."], "structure": {"cell": {"a": 14.702, "b": 3.544, "c": 9.223, "beta": 106.63}, "sites": [["Cr", "2a", 0, 0, 0], ["Mo", "4i", 0.3024, 0, 0.6213], ["Te", "4i", 0.0439, 0, 0.3048], ["Te", "4i", 0.3277, 0, 0.3434], ["Te", "4i", 0.3553, 0, 0.9452]], "relaxed_in": "r²SCAN+rVV10", "starting_structure": "a calculated one from the Alexandria database"}, "values": {"mean_charges_e": {"Cr": 0.93, "Mo": 0.66, "Te": -0.38}, "charges_of_unlike_sites_e": {"Te1": -0.4, "Te2": -0.28, "Te3": -0.44}, "mean_basin_volumes_Å3": {"Cr": 12.0, "Mo": 15.6, "Te": 31.2}}, "ground_state": {"method": "r²SCAN+rVV10", "program": "our DFT code", "energy_above_hull_meV_per_atom": 37, "magnetic_order": "antiferromagnetic"}, "run_times": {"this_property": ["Our DFT code, r²SCAN+rVV10 single point with Bader charges (18 atoms, 245 k-points, spin-polarised): 1.8 min on 16 vCPUs (AMD EPYC)."]}}